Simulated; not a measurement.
{"formula": "Ba6NiPt2", "space_group": "C2/m", "property": "relaxed structure and formation energy", "method": {"name": "r²SCAN+rVV10", "program": "our DFT code", "known_error": "On layered crystals in our tests, it missed measured formation enthalpies by 0.08 eV per atom and volumes by 1.9% on average. Its competing phases and elements may have used any of our builds. Put on one zero, their energies agreed within 0.13 meV per atom in nine of ten, but about one magnetic run in fifty ended in another state."}, "notes": ["A learned potential took the relaxation's first steps, and DFT finished it. No distortion of lower symmetry was looked for, except any that an order of spins or orbitals brings, so the crystal may be unstable against one.", "The values with spin–orbit coupling rest on a further run, with no atom moved. All the others leave it out. In our tests on six compounds, our DFT code and VASP differed by 0.01 eV per atom on average in the coupling's effect on the formation energy.", "The hull is built from a list of measured and predicted phases of these elements, in the same method. Most of those were relaxed by a learned potential and then loosely by DFT, which in a few left the potential's cell as it was.", "In our tests the cohesive energies of 22 transition metals missed by 0.4 eV per atom on average, and a compound carries its elements' errors in proportion.", "The states at the Fermi level are averaged over about 0.1 eV.", "A label such as Ba1 counts that element's sites, in the structure's order.", "The formation energy is relative to bcc Ba, ferromagnetic fcc Ni and fcc Pt.", "Our list of phases has no other structure of this formula, so none was compared."], "values": {"formation_energy_eV_per_atom": -0.406, "energy_above_hull_meV_per_atom": 69, "cohesive_energy_eV_per_atom": 3.8, "band_gap_eV": 0.0, "states_at_fermi_level_per_eV_per_atom": 0.46, "unenhanced_sommerfeld_coefficient_mJ_per_K2_per_mol_of_atoms": 1.09, "density_g_per_cm3": 5.4, "volume_Å3_per_atom": 43.49, "magnetic_order": "none", "formation_energy_with_spin_orbit_eV_per_atom": -0.373, "band_gap_with_spin_orbit_eV": 0.0, "states_at_fermi_level_with_spin_orbit_per_eV_per_atom": 0.47, "dimensions_of_bonding": 2, "is_polar": false, "nearest_neighbours_Å": {"Ba–Ni": 3.07, "Ba–Pt": 3.1}, "neighbours": {"Ba1": "1 Ni at 3.07 Å and 2 Pt at 3.10 Å", "Ba2": "3 Pt (2 at 3.11 and 1 at 3.12 Å)", "Ba3": "2 Ni at 3.08 Å and 1 Pt at 3.10 Å", "Ni": "6 Ba (2 at 3.07 and 4 at 3.08 Å) [octahedron, angles 85 to 95°]", "Pt": "6 Ba (3 at 3.10, 2 at 3.11 and 1 at 3.12 Å) [octahedron, angles 86 to 94°]"}, "lowest_mixture_of_other_formulas": [{"formula": "Ba3Pt", "space_group": "R-3", "share_of_atoms": 0.889, "formation_energy_eV_per_atom": -0.534, "structure_is_from": "our own calculations"}, {"formula": "Ni", "share_of_atoms": 0.111}], "energy_above_that_mixture_meV_per_atom": 69}, "structure": {"cell": {"a": 19.653, "b": 4.526, "c": 9.032, "beta": 103.02}, "sites": [["Ba", "4i", 0.1604, 0, 0.0937], ["Ba", "4i", 0.1712, 0, 0.5697], ["Ba", "4i", 0.4954, 0, 0.7665], ["Ni", "2a", 0, 0, 0], ["Pt", "4i", 0.3338, 0, 0.6686]], "relaxed_in": "r²SCAN+rVV10", "before_relaxation": {"source": "a calculated one from the Alexandria database", "space_group": "C2/m", "cell": {"a": 19.936, "b": 4.613, "c": 9.132, "beta": 102.42}, "sites": [["Ba", "4i", 0.1604, 0, 0.0932], ["Ba", "4i", 0.1715, 0, 0.5702], ["Ba", "4i", 0.4955, 0, 0.7651], ["Ni", "2a", 0, 0, 0], ["Pt", "4i", 0.334, 0, 0.6688]]}}, "notes_on_the_results": {"notes": ["The strongest bonds, judged by their lengths, form layers, and the shortest contact between those is Ba–Ba at 4.79 Å.", "No lower state came from starting with parallel spins."]}, "run_times": {"relaxation_and_ground_state": ["The learned potential PET-OMat, first guess at the structure, which DFT may not use (9 atoms): 8 s on 4 vCPUs (AMD EPYC).", "Our DFT code, r²SCAN+rVV10 single point, 2 runs (9 atoms): 18 s (96 k-points, light settings) and 65 s (24 k-points, spin-polarised) on 4 vCPUs (AMD EPYC).", "Our DFT code, r²SCAN+rVV10 single point, 2 runs (9 atoms, 96 k-points, spin-polarised, light settings): 13 to 32 s each on 16 vCPUs (AMD EPYC).", "Our DFT code, r²SCAN+rVV10 relaxation, 2 runs (9 atoms): 20 s (96 k-points, 6 steps) and 24 s (270 k-points, 4 steps) on 16 vCPUs (AMD EPYC).", "Our DFT code, r²SCAN+rVV10 single point with band energies (9 atoms, 135 k-points, bands at 204 k-points): 16 s on 16 vCPUs (AMD EPYC).", "Our DFT code, r²SCAN+rVV10 single point with density of states (9 atoms, 64 k-points, 512-point k-mesh for the density of states): 17 s on 16 vCPUs (AMD EPYC).", "Our DFT code, r²SCAN+rVV10+SOC single point with density of states (9 atoms, 64 k-points, 512-point k-mesh for the density of states): 61 s on 16 vCPUs (AMD EPYC).", "Together these used 55 vCPU-minutes."]}}